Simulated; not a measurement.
{"formula": "LaCu4Ag", "space_group": "F-43m", "property": "electric field gradients and quadrupole couplings", "method": {"name": "r²SCAN", "program": "dft", "known_error": "In our tests on 74 crystals, 83 quadrupole couplings of various elements lay typically 10% from the measured ones, and within 25% four times in five, though small ones can be far off."}, "notes": ["The gradients are for atoms at rest. Vzz is the tensor's principal value of largest size. A coupling is the size of eQVzz/h, for the isotope's tabulated quadrupole moment Q (Stone, IAEA, INDC(NDS)-0833, 2021)."], "structure": {"cell": {"a": 7.257}, "sites": [["La", "4a", 0, 0, 0], ["Cu", "16e", 0.6226, 0.6226, 0.6226], ["Ag", "4c", 0.25, 0.25, 0.25]], "relaxed_in": "r²SCAN", "starting_structure": "a calculated one from the Alexandria database"}, "values": {"sites": {"La": {"Vzz_1e21_V_per_m2": 0.0}, "Cu": {"Vzz_1e21_V_per_m2": -4.06, "asymmetry": 0.0, "Vzz_axis": "along ⟨111⟩", "isotope": "63Cu", "quadrupole_coupling_size_MHz": 21.6, "highest_NQR_line_MHz": 10.8}, "Ag": {"Vzz_1e21_V_per_m2": 0.0}}}, "ground_state": {"method": "r²SCAN", "program": "dft", "energy_above_hull_meV_per_atom": 9, "magnetic_order": "none"}, "notes_on_the_results": {"notes": ["Among the atoms of Cu, Vzz lies along 4 different directions.", "By Löwdin's projections, Cu's d orbitals hold 9.75 electrons, and dxy + dx²−y² − (dxz + dyz)/2 − dz² is 0.00, with z along the axis of Vzz. These counts move charge from anions to cations, so they compare only between sites with like neighbours, and to about 0.03 electron. A positive imbalance makes Vzz more positive, but uneven p orbitals, which aren't counted, often outweigh it."]}, "run_times": {"this_property": ["r²SCAN single point with electric field gradients, 2 runs (6 atoms): 14 s (2,000 k-points) and 27 s (16×16×16 k-mesh) on 4 vCPUs (AMD EPYC).", "r²SCAN single point (6 atoms, 1,024 k-points): 12 s on 4 vCPUs (AMD EPYC).", "Together these used 3.5 vCPU-minutes."]}}